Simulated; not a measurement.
{"formula": "Rb3AgSe2", "space_group": "R-3c", "property": "band gap under pressure", "method": {"name": "r²SCAN+rVV10, from cells of slightly less and more volume with the shape and atoms relaxed, at 0 K", "program": "dft", "known_error": "In our tests of r²SCAN on nine mostly stiff crystals without moments, the gap's dE/d ln V was on average 1.0 eV from the measured one and its dE/dP 7 meV per GPa, though a soft crystal's error per GPa can be many times that."}, "notes": ["The remaining notes are on the crystal's structure and ground state.", "r²SCAN+rVV10 puts Cu's and Ag's filled d levels too high, so such a compound's gap is typically 0.6 to 1.1 eV too narrow, and can close."], "structure": {"cell": {"a": 9.208, "c": 18.917}, "sites": [["Rb", "18e", 0.2819, 0, 0.25], ["Ag", "6b", 0, 0, 0], ["Se", "12c", 0, 0, 0.1296]], "relaxed_in": "r²SCAN+rVV10", "starting_structure": "a calculated one from the Open Quantum Materials Database"}, "values": {"gap_slope_with_pressure_meV_per_GPa": 103, "gap_slope_with_log_volume_eV": -1.86, "least_direct_gap_slope_with_log_volume_eV": -1.86, "hydrostatic_bulk_modulus_GPa": 18.0}, "ground_state": {"method": "r²SCAN+rVV10", "program": "dft", "energy_above_hull_meV_per_atom": 1, "band_gap_eV": 2.28, "magnetic_order": "none"}, "notes_on_the_results": {"notes": ["With 2% less and more volume (steps of 0.02 in ln V), and the shape and atoms relaxed, the pressure changes by +0.38 and −0.34 GPa, which is a bulk modulus of 18.0 GPa. Each 1% of volume changes a by 0.39% and c by 0.22%.", "The r²SCAN+rVV10 gap changes by +37 meV when squeezed and by −37 meV when stretched, so dE/d ln V is −1.86 eV and dE/dP is 103.4 meV per GPa.", "The gap stays direct, so the least direct gap has nearly the same slope."]}, "run_times": {"this_property": ["r²SCAN+rVV10 relaxation in a fixed cell, 5 runs (12 atoms, 80 k-points): from 4 s (1 step) to 15 s (3 steps) on 16 vCPUs, summing to 35 s.", "r²SCAN+rVV10 single point with band energies, 3 runs (12 atoms, 3×3×3 k-mesh, bands at 24 k-points): 4 to 7 s each on 16 vCPUs, summing to 15 s.", "Together these used 13 vCPU-minutes."]}}